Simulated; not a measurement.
{"material": "amorphous SiO₂/largely crystalline HfO₂ with an oxide layer of 75% Th and 25% Ba", "family": "dipole layers between amorphous silica and largely crystalline hafnia", "design": {"dopant": "Th", "codopant": "Ba", "share": 25}, "added_cations_1e14_per_cm2": {"Ba": 1.81, "Th": 5.44}, "method": "Learned potentials made this structure. NEP89 quenched the two films, and PET-MAD relaxed them, and then, with every mass set to 25 u, melted the middle of the stack at 5000 K, held it at 3200 K for 4.5 ps, cooled it to 1400 K in 9 ps and then to 100 K, and relaxed it. r²SCAN at 500 eV (PAW, Γ point, dipole correction) then relaxed it for up to 12 steps, towards 0.12 eV/Å. Atoms tagged 0 stayed where the potentials put them, and those tagged 2 moved as one body. The undoped stacks' and crystalline oxides' values were calculated beforehand in the DFT code, with the same PAW files. A threshold shift is the vacuum step of a blank, which is the same stack with a layer of HfO₂, less this stack's.", "check_against_measurements": "This method missed its check: for six elements, differences between mean shifts were 0.32 V off, where 0.25 was allowed and predicting no change gives 0.44. That supports a large change's direction, and not its size. The other quantities are unchecked. No measured shift was compared for Ba. No measured shift was compared for Th.", "limits": "There is no silicon channel, gate metal or fixed charge, and the layer was put at the interface by hand. The potentials have no explicit long-range electrostatics. PET-MAD's energies favour large dipoles more than r²SCAN's do, so it probably exaggerates differences between layers. The slab's free faces can set its gap. The melt's height is fixed by an assumed volume for each oxide, which the added thickness mostly repeats.", "note": "This is one small glass. Its step scatters from glass to glass by 0.6 to 1.2 V, depending on the layer, so only the mean of many is a prediction. A state's shares are as the DFT code divides it among the atoms, and another division would give other shares.", "zero_of_the_shifts": "The blank only adds HfO₂ to HfO₂, which should shift nothing, yet its vacuum step lies 0.26 ± 0.05 V from that of the stack with no layer, for an unknown cause. So the zero of these shifts is unsure by about that much, and those from the blank were mostly more negative than the measured ones.", "threshold_shift_of_all_cells_V": {"mean": -0.793, "standard_error": 0.072, "cells": 128, "mean_from_the_stack_with_no_layer": -0.529}, "r2SCAN": {"vacuum_step_hafnia_less_silica_eV": -0.892, "slab_gap_eV": 4.034, "highest_filled_state_shares": {"Si": 0.0, "O": 0.94, "Hf": 0.03, "Th": 0.03, "Ba": 0.0}, "lowest_empty_state_shares": {"Si": 0.0, "O": 0.41, "Hf": 0.59, "Th": 0.0, "Ba": 0.0}, "threshold_shift_V": -0.94, "largest_force_left_eV_per_angstrom": 0.114, "dopants": {"Ba": {"effective_coordination_number": 4.63, "oxygen_bond_angstrom": 2.65, "share_of_its_oxygens_on_Si": 0.78, "share_of_its_oxygens_on_Hf": 0.33}, "Th": {"effective_coordination_number": 5.76, "oxygen_bond_angstrom": 2.336, "share_of_its_oxygens_on_Si": 0.46, "share_of_its_oxygens_on_Hf": 0.64}}, "Si_O_Si_bridges": 39, "oxygens_on_one_Si": 18, "O_O_bonds": 0}, "structure_from_the_learned_potentials": {"cell_angstrom": [10.5, 10.5, 30.0], "elements": "Si O O O O Si O Si O O O O O O O O Si O O O O Si Si O Si Si Si Si O O O O O O O O O Si O O O Si Si O O O Si O Si Si Si Si O O Si O O O O O O O Si Si O O Si Si O Si O O Hf O O O Hf O O Hf O Hf Hf Hf O O O Hf Hf Hf O O O O O O O O O O O Hf O Hf Hf O O O Hf Hf O Hf O Hf O O O O O Hf Hf O O O O O Hf O O O O Hf Hf O Hf O O O O O O O Hf Hf O O Th Th O Th Ba Th O Ba O O O O Th O Th O O O O O", "tags": "1111100110011010000000000111011101111111110010011001101101101011000000012121111111212112121212121221222211211111112122222122211122122111222212221111111111111111111111", "positions_angstrom": [[0.782, 0.448, 11.726], [5.851, 3.42, 10.682], [8.109, 10.132, 13.234], [1.371, 7.568, 13.327], [3.893, 10.43, 10.369], [8.188, 0.898, 6.89], [1.486, 5.811, 5.241], [3.709, 0.368, 11.948], [10.082, 8.501, 15.029], [5.612, 6.841, 7.238], [10.018, 4.666, 8.5], [8.45, 3.327, 10.298], [3.336, 3.743, 11.016], [2.063, 1.444, 7.861], [8.488, 9.18, 10.672], [3.98, 1.221, 5.912], [5.26, 0.381, 6.483], [0.76, 6.857, 7.557], [5.217, 0.581, 8.084], [10.128, 4.132, 5.994], [8.543, 2.496, 7.217], [6.962, 6.324, 8.036], [1.515, 7.2, 6.15], [6.756, 0.891, 6.078], [4.861, 9.972, 9.192], [0.088, 8.455, 13.514], [9.91, 2.616, 10.418], [7.923, 0.286, 14.726], [9.312, 0.175, 5.916], [4.695, 1.616, 12.135], [7.407, 5.363, 11.705], [1.809, 5.178, 12.519], [3.102, 7.544, 6.364], [0.337, 9.88, 12.8], [4.056, 9.657, 12.909], [2.223, 1.03, 12.172], [6.201, 9.331, 9.792], [2.365, 3.54, 16.322], [1.13, 10.409, 10.203], [10.368, 1.842, 9.074], [6.611, 5.387, 9.308], [4.701, 3.193, 11.812], [1.259, 4.335, 5.955], [4.125, 8.691, 8.499], [9.291, 7.817, 12.683], [7.865, 5.227, 7.171], [2.407, 1.551, 6.231], [5.935, 6.824, 15.842], [7.009, 5.715, 16.222], [0.943, 5.465, 8.378], [9.067, 4.085, 7.25], [7.727, 9.173, 9.242], [6.779, 1.434, 14.571], [0.387, 9.993, 7.78], [8.061, 8.832, 12.258], [1.065, 1.683, 18.715], [1.448, 0.438, 5.535], [7.379, 9.61, 15.803], [1.734, 5.595, 9.81], [7.754, 7.709, 8.469], [10.043, 1.514, 11.616], [8.077, 10.421, 8.235], [7.158, 4.355, 10.533], [1.906, 4.527, 11.087], [0.643, 8.482, 5.598], [5.111, 9.277, 6.159], [0.287, 9.986, 6.157], [4.492, 8.036, 7.042], [2.027, 2.975, 5.497], [0.948, 0.635, 8.782], [1.867, 4.512, 7.458], [0.519, 3.687, 10.918], [8.452, 9.808, 23.22], [6.451, 4.626, 17.346], [4.571, 9.801, 24.706], [9.077, 0.163, 18.226], [2.728, 2.656, 19.104], [0.53, 6.501, 20.613], [3.664, 4.66, 19.127], [4.837, 4.858, 20.679], [0.841, 9.959, 16.949], [4.28, 8.204, 20.385], [0.617, 1.046, 24.317], [2.422, 6.136, 14.262], [7.336, 1.059, 22.937], [8.454, 6.372, 21.154], [5.774, 9.602, 20.646], [5.868, 1.054, 24.331], [9.77, 4.712, 20.614], [3.209, 6.292, 23.226], [2.952, 9.518, 21.187], [1.762, 9.794, 24.745], [9.063, 2.736, 17.508], [4.571, 6.295, 24.708], [3.041, 7.58, 15.699], [1.763, 6.291, 24.745], [1.796, 4.523, 17.526], [7.016, 6.307, 24.759], [1.766, 2.792, 24.744], [5.78, 6.696, 20.463], [4.621, 4.551, 22.743], [0.619, 8.044, 24.322], [4.617, 1.049, 22.745], [0.618, 4.544, 24.32], [5.351, 1.328, 20.71], [6.088, 3.352, 20.247], [4.574, 2.803, 24.7], [9.001, 2.761, 20.892], [10.416, 1.299, 16.978], [1.162, 8.385, 20.966], [1.097, 4.113, 19.964], [9.273, 0.748, 20.172], [0.584, 5.486, 15.1], [1.903, 5.838, 19.204], [9.864, 1.058, 22.733], [3.642, 2.789, 21.053], [9.868, 8.052, 22.738], [4.621, 8.043, 22.748], [9.821, 9.807, 24.691], [5.868, 4.554, 24.333], [8.454, 6.307, 23.226], [4.593, 10.012, 16.206], [7.339, 8.055, 22.94], [7.017, 2.805, 24.753], [7.014, 9.805, 24.75], [0.251, 9.871, 20.254], [7.363, 3.176, 18.561], [4.167, 6.743, 13.434], [2.09, 1.044, 22.929], [9.822, 6.302, 24.699], [3.274, 6.34, 21.095], [8.452, 2.808, 23.222], [3.207, 9.795, 23.228], [2.378, 7.906, 19.306], [7.401, 8.006, 20.546], [6.345, 1.991, 17.232], [9.866, 4.556, 22.737], [2.094, 8.042, 22.936], [7.339, 4.56, 22.942], [2.09, 4.543, 22.931], [4.217, 1.068, 19.17], [9.824, 2.804, 24.693], [5.87, 8.051, 24.335], [3.207, 2.795, 23.222], [5.053, 3.87, 13.211], [7.668, 8.371, 18.658], [10.049, 4.819, 16.868], [5.597, 3.122, 15.29], [3.41, 2.563, 17.095], [2.844, 9.089, 17.222], [4.984, 6.825, 11.138], [5.157, 8.416, 14.485], [8.425, 6.446, 16.571], [9.477, 5.173, 13.056], [4.703, 8.623, 18.474], [7.378, 4.615, 15.042], [7.16, 1.205, 19.639], [3.206, 4.32, 15.198], [6.269, 10.263, 17.832], [8.366, 9.736, 21.148], [9.472, 8.49, 17.093], [6.634, 8.156, 12.526], [0.974, 2.766, 15.943], [0.425, 6.736, 17.903], [9.301, 0.803, 15.369], [8.712, 4.763, 18.954]]}, "structure_after_r2SCAN": {"cell_angstrom": [10.5, 10.5, 30.0], "elements": "Si O O O O Si O Si O O O O O O O O Si O O O O Si Si O Si Si Si Si O O O O O O O O O Si O O O Si Si O O O Si O Si Si Si Si O O Si O O O O O O O Si Si O O Si Si O Si O O Hf O O O Hf O O Hf O Hf Hf Hf O O O Hf Hf Hf O O O O O O O O O O O Hf O Hf Hf O O O Hf Hf O Hf O Hf O O O O O Hf Hf O O O O O Hf O O O O Hf Hf O Hf O O O O O O O Hf Hf O O Th Th O Th Ba Th O Ba O O O O Th O Th O O O O O", "tags": "1111100110011010000000000111011101111111110010011001101101101011000000012121111111212112121212121221222211211111112122222122211122122111222212221111111111111111111111", "positions_angstrom": [[0.76, 0.539, 11.696], [5.92, 3.409, 10.677], [8.104, 10.349, 13.239], [1.304, 7.675, 13.221], [3.911, 10.524, 10.343], [8.188, 0.898, 6.89], [1.486, 5.811, 5.241], [3.659, 0.509, 11.898], [10.179, 8.735, 15.076], [5.612, 6.841, 7.238], [10.018, 4.666, 8.5], [8.487, 3.38, 10.23], [3.385, 3.831, 10.942], [2.063, 1.444, 7.861], [8.485, 9.258, 10.684], [3.98, 1.221, 5.912], [5.26, 0.381, 6.483], [0.76, 6.857, 7.557], [5.217, 0.581, 8.084], [10.128, 4.132, 5.994], [8.543, 2.496, 7.217], [6.962, 6.324, 8.036], [1.515, 7.2, 6.15], [6.756, 0.891, 6.078], [4.861, 9.972, 9.192], [0.075, 8.611, 13.538], [9.944, 2.679, 10.383], [7.987, 0.613, 14.699], [9.312, 0.175, 5.916], [4.665, 1.729, 12.16], [7.461, 5.406, 11.668], [1.891, 5.274, 12.494], [3.102, 7.544, 6.364], [0.353, 10.022, 12.818], [3.91, 9.817, 12.902], [2.185, 1.204, 12.058], [6.198, 9.322, 9.78], [2.43, 3.903, 16.331], [1.099, 10.409, 10.204], [10.402, 1.876, 9.052], [6.61, 5.385, 9.294], [4.727, 3.286, 11.772], [1.259, 4.335, 5.955], [4.125, 8.691, 8.499], [9.228, 7.988, 12.782], [7.865, 5.227, 7.171], [2.407, 1.551, 6.231], [5.99, 7.184, 15.813], [7.066, 6.095, 16.22], [0.943, 5.465, 8.378], [9.067, 4.085, 7.25], [7.729, 9.18, 9.25], [6.885, 1.794, 14.512], [0.387, 9.993, 7.78], [8.046, 9.02, 12.291], [1.08, 2.12, 18.726], [1.448, 0.438, 5.535], [7.431, 9.998, 15.823], [1.728, 5.64, 9.794], [7.754, 7.709, 8.469], [10.002, 1.569, 11.568], [8.077, 10.421, 8.235], [7.197, 4.376, 10.513], [1.945, 4.592, 11.075], [0.643, 8.482, 5.598], [5.111, 9.277, 6.159], [0.287, 9.986, 6.157], [4.492, 8.036, 7.042], [2.027, 2.975, 5.497], [0.948, 0.635, 8.782], [1.867, 4.512, 7.458], [0.566, 3.725, 10.916], [8.495, 10.3, 23.231], [6.486, 5.033, 17.343], [4.614, 10.293, 24.717], [9.106, 0.608, 18.216], [2.749, 3.086, 19.117], [0.554, 6.955, 20.609], [3.673, 5.11, 19.157], [4.866, 5.336, 20.68], [0.855, 10.349, 16.982], [4.292, 8.684, 20.395], [0.66, 1.539, 24.328], [2.447, 6.378, 14.22], [7.38, 1.551, 22.948], [8.479, 6.866, 21.161], [5.786, 10.08, 20.669], [5.911, 1.546, 24.341], [9.777, 5.185, 20.618], [3.252, 6.784, 23.237], [2.962, 9.996, 21.201], [1.805, 10.286, 24.755], [9.09, 3.162, 17.472], [4.614, 6.788, 24.718], [3.037, 7.878, 15.595], [1.806, 6.784, 24.755], [1.884, 4.952, 17.481], [7.059, 6.8, 24.769], [1.809, 3.285, 24.754], [5.791, 7.181, 20.466], [4.664, 5.044, 22.753], [0.662, 8.537, 24.332], [4.66, 1.541, 22.756], [0.661, 5.037, 24.331], [5.398, 1.807, 20.726], [6.118, 3.83, 20.241], [4.617, 3.296, 24.71], [9.02, 3.229, 20.919], [10.442, 1.689, 16.97], [1.176, 8.841, 20.983], [1.07, 4.573, 19.903], [9.29, 1.21, 20.152], [0.614, 5.719, 15.048], [1.924, 6.288, 19.203], [9.907, 1.551, 22.744], [3.672, 3.266, 21.072], [9.911, 8.545, 22.748], [4.664, 8.536, 22.759], [9.864, 10.3, 24.702], [5.911, 5.046, 24.343], [8.497, 6.8, 23.236], [4.575, 10.319, 16.155], [7.382, 8.548, 22.951], [7.06, 3.298, 24.763], [7.057, 10.298, 24.76], [0.235, 10.28, 20.237], [7.388, 3.611, 18.551], [4.205, 6.958, 13.431], [2.133, 1.536, 22.94], [9.865, 6.795, 24.71], [3.304, 6.811, 21.118], [8.495, 3.301, 23.232], [3.25, 10.287, 23.238], [2.401, 8.353, 19.324], [7.407, 8.499, 20.567], [6.38, 2.408, 17.188], [9.909, 5.048, 22.747], [2.138, 8.535, 22.947], [7.382, 5.053, 22.952], [2.134, 5.036, 22.942], [4.272, 1.534, 19.201], [9.868, 3.296, 24.704], [5.913, 8.544, 24.346], [3.25, 3.288, 23.233], [5.071, 4.083, 13.107], [7.67, 8.863, 18.685], [10.114, 5.209, 16.891], [5.673, 3.488, 15.248], [3.461, 2.958, 17.15], [2.817, 9.356, 17.163], [5.087, 6.776, 11.22], [5.142, 8.706, 14.435], [8.467, 6.829, 16.612], [9.555, 5.305, 13.026], [4.69, 9.108, 18.482], [7.449, 4.999, 15.037], [7.185, 1.663, 19.616], [3.284, 4.616, 15.172], [6.225, 10.708, 17.797], [8.38, 10.232, 21.162], [9.466, 8.911, 17.122], [6.606, 8.368, 12.523], [1.055, 3.105, 15.958], [0.5, 7.171, 17.863], [9.38, 1.138, 15.315], [8.73, 5.184, 18.957]]}, "run_times": ["melt and quench of 2 cells with the learned potential PET-MAD, 64 runs (166 atoms): 2,287 to 4,981 s each on 4 vCPUs (AMD EPYC, Intel Xeon).", "r²SCAN relaxation, 128 runs (166 atoms): 161 to 1,592 s each on 16 vCPUs (AMD EPYC, Intel Xeon).", "HSE06 single point, 4 runs (166 atoms): 442 to 631 s each on 16 vCPUs (AMD EPYC)."]}